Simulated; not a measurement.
{"formula": "Ti6Fe7Al16", "space_group": "Fm-3m", "property": "electric field gradients and quadrupole couplings", "method": {"name": "r²SCAN", "program": "dft", "known_error": "In our tests on 74 crystals, none a known magnet or with a U, 83 quadrupole couplings lay typically 10% from the measured ones, but small ones can be far off, and in four salts with nearly degenerate d orbitals Fe's Mössbauer splittings were mostly 1.6 to 3 times too large."}, "notes": ["The gradients are for atoms at rest. Vzz is the tensor's principal value of largest size. A coupling is the size of eQVzz/h, for the isotope's tabulated quadrupole moment Q (Stone, IAEA, INDC(NDS)-0833, 2021). A site's number counts its element's sites in the structure's order.", "The remaining notes are on the crystal's structure and ground state.", "r²SCAN puts the magnetic metals Cr, Fe and Co too low in energy beside many of their compounds, so one that has been made can seem unstable, most of all where that element is among its competing phases.", "r²SCAN can give a metal moments that are too large, or that the real one lacks, and can choose the wrong order."], "caution": "Some of these results are doubtful; see the notes after them.", "values": {"sites": {"Ti": {"Vzz_1e21_V_per_m2": 3.91, "asymmetry": 0.0, "isotope": "49Ti", "quadrupole_coupling_size_MHz": 23.3, "highest_NQR_line_MHz": 5.0}, "Fe1": {"Vzz_1e21_V_per_m2": 2.19, "asymmetry": 0.0}, "Fe2": {"Vzz_1e21_V_per_m2": 2.95, "asymmetry": 0.08}, "Al1": {"Vzz_1e21_V_per_m2": 0.33, "asymmetry": 0.97, "isotope": "27Al", "quadrupole_coupling_size_MHz": 1.18, "highest_NQR_line_MHz": 0.314}, "Al2": {"Vzz_1e21_V_per_m2": 2.66, "asymmetry": 0.18, "Vzz_axis": "along ⟨111⟩", "isotope": "27Al", "quadrupole_coupling_size_MHz": 9.42, "highest_NQR_line_MHz": 2.81}}}, "structure": {"cell": {"a": 11.856}, "sites": [["Ti", "24e", 0.2953, 0, 0], ["Fe", "4a", 0, 0, 0], ["Fe", "24d", 0, 0.25, 0.25], ["Al", "32f", 0.1188, 0.1188, 0.1188], ["Al", "32f", 0.3408, 0.3408, 0.3408]], "relaxed_in": "r²SCAN", "starting_structure": "a calculated one from the Materials Project"}, "ground_state": {"method": "r²SCAN", "program": "dft", "energy_above_hull_meV_per_atom": 51, "magnetic_order": "ferrimagnetic"}, "notes_on_the_results": {"notes": ["By Löwdin's projections, Al1's p orbital along the axis of Vzz holds 0.79 electrons, and the two across it 0.82 each on average; Al2's p orbital along the axis of Vzz holds 0.78 electrons, and the two across it 0.84 each on average. These counts move charge from anions to cations, so they compare only between sites with like neighbours, and to about 0.03 electron. In our tests an imbalance of under 0.2 electron followed the gradient poorly.", "At Ti, Fe1 and Fe2, a coarser mesh of k-points may change the gradient by up to a quarter, or by 0.04 × 10²¹ V/m² where it is small.", "The gradients are those of the magnetic state, whose order, uneven filling of the orbitals or slight distortion can give a site a gradient or an asymmetry that the structure's symmetry forbids. Where it makes a site's atoms differ, the largest is given. Vzz runs from +3.32 to +3.91 at Ti and from +2.53 to +2.95 at Fe2. An NQR line leaves out the hyperfine field of that order, which would split it.", "Where the asymmetry is near 1, Vzz's sign and axis say little.", "The remaining notes are on the crystal's structure and ground state.", "A non-collinear magnetic order, of which none was calculated, is likely to be lower.", "In its magnetic order, a distortion strains the crystal by up to 0.8% and shifts atoms by up to 0.05 Å, which is averaged out in the structure that is given."]}, "run_times": {"this_property": ["r²SCAN single point with electric field gradients, 2 runs (29 atoms, spin-polarised): 28 s (5×5×5 k-mesh) and 38 s (6×6×6 k-mesh) on 16 vCPUs (AMD EPYC).", "r²SCAN single point (29 atoms, 6×6×6 k-mesh, spin-polarised): 45 s on 16 vCPUs (AMD EPYC).", "Together these used 30 vCPU-minutes."]}}